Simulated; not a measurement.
{"formula": "ScPtAl2", "space_group": "Cmcm", "property": "orbital make-up of the electronic states", "method": {"name": "r²SCAN, with Löwdin's projections of the states", "program": "our DFT code", "known_error": "In our tests on 61 crystals, our DFT code and VASP agreed within 0.05 eV on a centre and 1 point on a share nine times in ten, but another choice of orbitals often changes a share by 10 to 60% of itself, and typically moves a centre by 0.1 eV, or by 0.3 for an early metal's d and 0.7 for a metal's p."}, "notes": ["Our DFT code projects the states on free atoms' orbitals, made orthogonal by Löwdin's method, and our own script averages over energy, so counts and shares are approximate.", "A shell's centre is the mean energy of the middle 80% of its filled states, over all its element's atoms, and its marks are the means around their 10% and 90% points. Its count includes its share of the bonds, so a formally empty shell has one too.", "Energies are from the Fermi level, and states are counted down to −12 eV, or −17 for Sc 3d and Al 3p. A shell may have gaps between its marks, so its centre is a mean and needn't be a level. Weight in a distant band can pull a mark far out, and the centre too.", "Densities of states are of both spins, and are converged to about 5%, except beside narrow peaks and in dips. Those at the Fermi level are averaged over about 0.1 eV, so beside a steep edge they take in its tail.", "The rest of the states lies in shells that aren't named, such as most elements' outer s, or in no orbital, as between the atoms. Most metals' empty p shells aren't projected on, so their neighbours' counts and shares take in part of that weight.", "The d shell of Sc is wide enough to take in part of the neighbours' states, so its weight in the filled states and at the Fermi level can be too high.", "These states are calculated without spin–orbit coupling, which would split Pt 5d."], "structure": {"cell": {"a": 4.167, "b": 9.747, "c": 6.812}, "sites": [["Sc", "4c", 0, 0.0727, 0.25], ["Pt", "4c", 0, 0.7912, 0.25], ["Al", "8f", 0, 0.3596, 0.0507]], "relaxed_in": "r²SCAN", "starting_structure": "a calculated one from the Alexandria database"}, "values": {"filled_shells": {"Sc 3d": {"electrons_per_atom": 1.8, "centre_eV": -2.05, "lower_mark_eV": -5.7, "upper_mark_eV": -0.2}, "Pt 5d": {"electrons_per_atom": 9.0, "centre_eV": -4.28, "lower_mark_eV": -5.6, "upper_mark_eV": -2.6}, "Al 3p": {"electrons_per_atom": 2.4, "centre_eV": -3.32, "lower_mark_eV": -7.2, "upper_mark_eV": -0.6}}, "states_at_the_fermi_level_per_eV_per_atom": 0.37, "mean_states_per_eV_per_atom_in_ranges_from_the_fermi_level": {"−1.5 to 0 eV": 0.53, "−0.3 to 0 eV": 0.46, "0 to 0.3 eV": 0.3, "0 to 1.5 eV": 0.47}, "shares_at_the_fermi_level_percent": {"Sc 3d": 46, "Al 3p": 33, "Pt 5d": 9, "the rest": 12}, "states_at_the_fermi_level_per_eV_per_atom_of_its_element": {"Sc 3d": 0.68, "Pt 5d": 0.13, "Al 3p": 0.25}}, "ground_state": {"method": "r²SCAN", "program": "our DFT code", "energy_above_hull_meV_per_atom": 0, "magnetic_order": "none"}, "notes_on_the_results": {"notes": ["Within 1.5 eV of the Fermi level the density of states, per eV and atom and averaged over about 0.1 eV, is highest (1.04) at +1.30 eV. Within 1.5 eV of the Fermi level it is lowest (0.22) at +0.55 eV."]}, "run_times": {"this_property": ["Our DFT code, r²SCAN single point with density of states (8 atoms, 405 k-points, 2,890-point k-mesh for the density of states): 16 s on 16 vCPUs (AMD EPYC)."]}}